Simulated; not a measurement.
{"formula": "K2Sn2O3", "space_group": "I2_13", "property": "Seebeck coefficient against doping and temperature", "of": {"carriers": "holes"}, "method": {"name": "Boltzmann equation at a constant relaxation time, on HSE06's bands with spin–orbit coupling, as our own script fitted them to its levels and r²SCAN's", "program": "The DFT code and BoltzTraP2 26.3.1", "known_error": "In our only tests with gaps over 1 eV in r²SCAN, on three oxides and TiCoSb, whose gaps reach 2.2 eV, it fell short of all 14 measured coefficients, typically by a third."}, "notes": ["BoltzTraP2 interpolated the bands from 121 k-points that symmetry leaves distinct, and misses further points near the edges by about 1 meV.", "Each mass is that of one parabolic band with as many holes and the same conductivity or Seebeck coefficient.", "While one sign of carrier conducts, the coefficient depends on how the relaxation time changes with energy, and not on its length. The second set of values has scattering in proportion to the density of states, which in doped crystals missed measurements by more, nearly always falling short, and sometimes had the wrong sign.", "The highest power factor is sought among the dopings of 10¹⁷ to 10²¹ per cm³ that give the coefficient the carriers' own sign, and leave the Fermi level within 0.5 eV of the gap.", "Doping only moves the Fermi level in the static crystal's bands, which is crude at 10²¹ per cm³. Phonon drag and polarons are left out, and whether the crystal can be so doped or so heated isn't calculated.", "The remaining notes are on the crystal's structure and ground state.", "The gap in r²SCAN is typically 20 to 30% too narrow, by our tests."], "caution": "Some of these results are doubtful; see the notes after them.", "structure": {"cell": {"a": 8.362}, "sites": [["K", "8a", 0.0093, 0.0093, 0.0093], ["Sn", "8a", 0.2449, 0.2449, 0.2449], ["O", "12b", 0.2668, 0, 0.25]], "relaxed_in": "r²SCAN", "starting_structure": "a calculated one from the Materials Project"}, "values": {"net_doping_per_cm3": [1e+18, 1e+19, 1e+20, 1e+21], "seebeck_coefficient_microvolt_per_K": {"300 K": [318, 140, 39, null], "600 K": [411, 221, 78, null], "900 K": [468, 274, 112, null]}, "seebeck_coefficient_with_scattering_by_density_of_states_microvolt_per_K": {"300 K": [267, 99, 17, null], "600 K": [355, 168, 37, null], "900 K": [407, 215, 59, null]}, "conductivity_over_relaxation_time_1e18_per_ohm_m_s": {"300 K": [0.11, 1.0, 8.3, null], "600 K": [0.098, 0.95, 8.1, null], "900 K": [0.091, 0.89, 7.8, null]}, "undoped_seebeck_coefficient_microvolt_per_K": {"900 K": 526}, "undoped_seebeck_coefficient_with_scattering_by_density_of_states_microvolt_per_K": {"900 K": 954}, "undoped_conductivity_over_relaxation_time_1e18_per_ohm_m_s": {"900 K": 8.8e-05}, "undoped_carriers_of_each_sign_per_cm3": {"900 K": 740000000000000.0}, "fermi_level_below_the_valence_band_top_eV": {"300 K": [-0.03, 0.05, 0.27, null], "600 K": [-0.12, 0.02, 0.25, null], "900 K": [-0.23, -0.04, 0.23, null]}, "conductivity_mass_in_electron_masses": {"300 K": [0.27, 0.28, 0.34, null], "600 K": [0.29, 0.3, 0.35, null], "900 K": [0.31, 0.32, 0.36, null]}, "seebeck_mass_in_electron_masses": {"300 K": [0.25, 0.26, 0.28, null], "600 K": [0.26, 0.27, 0.29, null], "900 K": [0.27, 0.28, 0.3, null]}, "highest_power_factor_over_relaxation_time_1e10_W_per_m_K2_s": {"300 K": 2.0, "600 K": 5.5, "900 K": 9.9}, "doping_at_that_power_factor_per_cm3": {"300 K": 1e+19, "600 K": 3e+19, "900 K": 7e+19}, "seebeck_coefficient_at_that_power_factor_microvolt_per_K": {"300 K": 135, "600 K": 136, "900 K": 134}, "gap_of_these_bands_eV": 1.75}, "ground_state": {"method": "r²SCAN", "program": "dft", "energy_above_hull_meV_per_atom": 0, "magnetic_order": "none"}, "notes_on_the_results": {"notes": ["The bands are r²SCAN's, corrected by a fit to HSE06's own levels at 34 k-points. Near the edges the fit misses a point that is left out of it by about 1 meV, on average.", "The bands have a gap of 1.75 eV, against a gap of 1.40 eV in r²SCAN with spin–orbit coupling.", "Within 0.3 eV of their top, the valence bands have maxima at H (one valley). Valleys with a barrier of under 15 meV between them count as one.", "The undoped values hang on the gap, and the coefficient above all on the assumption that electrons and holes have the same relaxation time. At 900 K they hold only for a perfect crystal, since a real one's defects can outnumber so few carriers. At 900 K the coefficient can be tens of μV/K off, since the sums count no state over 18 kT from the Fermi level. At 300 and 600 K the gap is too wide for the sums to give them.", "A null Seebeck coefficient at one doping is where the Fermi level would lie over 0.5 eV beyond the gap, which wasn't calculated."]}, "run_times": {"this_property": ["r²SCAN+SOC single point with band energies, 4 runs (14 atoms, 32 k-points): from 12 s (bands at 11 k-points) to 37 s (bands at 61 k-points) on 16 vCPUs (Intel Xeon), summing to 1.7 min.", "r²SCAN+SOC single point with band energies, 2 runs (14 atoms, 32 k-points): 19 s (bands at 4 k-points) and 38 s (bands at 2 k-points) on 4 vCPUs.", "Gaussian-process model of a hybrid's correction to the bands, 3 runs: 1 to 2 s each on 4 vCPUs (AMD EPYC), summing to 4 s.", "HSE06+SOC single point with band energies, 3 runs (14 atoms, 3×3×3 k-mesh, light settings): from 63 s (bands at 9 k-points) to 1.8 min (bands at 12 k-points) on 32 vCPUs, summing to 4.4 min.", "BoltzTraP2, band interpolation and Boltzmann transport (14 atoms, 10 bands, 121 irreducible k-points): 4 s on 4 vCPUs (AMD EPYC).", "BoltzTraP2, band interpolation and search for valleys (14 atoms, 10 bands, 121 irreducible k-points): 5 s on 4 vCPUs (AMD EPYC).", "Together these used 2.9 vCPU-hours."]}}